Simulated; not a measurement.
{"series": "Ru(PhEt)(chd)* → Ru(cyclo[C(CHCH3)CHCHCHCHCH])(chd)* + H* (PhEt is ethylbenzene, C8H10) (chd is 1,3-cyclohexadiene, C6H8), on the clean faces of conductors", "what_changes": "the face", "about": "These values are gathered from the members' own records, and the series may have further members that aren't given here. A pair of members is compared in the methods that have both. The methods disagree on it if two put it in opposite orders, each by more than any stated margin, and it's otherwise too close to tell if one is within that margin. Signs are counted likewise. A percentage is null where the mean size is within the margin. Agreement between methods doesn't show that they're right.", "quantities": [{"quantity": "the reaction's energy, in eV", "methods_and_checks": ["Plane-wave PAW DFT. rev-vdW-DF2 made the structures and vibrations, from starts that learned potentials proposed, and r²SCAN+rVV10, optB88-vdW and RPBE are single points on those structures. optB88-vdW is close kin to rev-vdW-DF2, so their agreement shows little, and RPBE has no dispersion, so it binds large fragments too weakly. A star marks what is adsorbed. Each fragment is alone in its cell on a clean face, where a film that grows is crowded and rough. Energies are electronic, with no zero-point energy unless they say so. Against 9 binding energies of H, O and small molecules on Ru, Rh and Ir, derived from measurements, the mean absolute error was 0.33 eV (29% of the mean size) in rev-vdW-DF2, 0.49 (43%) in r²SCAN+rVV10, 0.33 (29%) in optB88-vdW and 0.29 (25%) in RPBE. In rev-vdW-DF2, all of them were too strong. RPBE's error is mostly that of NH₃ and two alkanes, which it binds too weakly or not at all. In rev-vdW-DF2, 7 differences between them of over 0.2 eV (0.61 on average) were 25% off, and 100% had the right sign. So rev-vdW-DF2 missed our pass mark (0.2 eV and 25%, with differences under 50% off and 85% right in sign). Trends between faces are barely tested. No measured case had a halogen, a precursor or a large ligand, or was on Mo or a compound. In all 26 whole reactions that were checked against tabulated enthalpies (of metal halides, carbonyls and RuO₄), all four methods put the way from the gaseous precursor to the film too far uphill, by a mean 1.6 to 1.9 eV a molecule (47% to 57% of the mean size). Their spread doesn't show this error, and how it's shared among the steps is unknown."], "members": [{"member": "Ru(0001)", "note": "Ru(PhEt)(chd)* is taken as it lands from the gas, with no full bond from its Ru to the slab. A form with one may be much lower, and may be the one in which it lands on another face. Ru(cyclo[C(CHCH3)CHCHCHCHCH])(chd)* has a ring that lies on the slab, and holds its Ru by only one carbon, so it's well on the way to splitting.", "rev-vdW-DF2": -2.66, "r²SCAN+rVV10": -2.93, "optB88-vdW": -2.49, "RPBE": -1.37}, {"member": "Ru(10-11)", "note": "Ru(PhEt)(chd)* is taken as it lands from the gas, with no full bond from its Ru to the slab. A form with one may be much lower, and may be the one in which it lands on another face. Ru(cyclo[C(CHCH3)CHCHCHCHCH])(chd)* has a ring that lies on the slab, and holds its Ru by only one carbon, so it's well on the way to splitting.", "rev-vdW-DF2": -3.48, "r²SCAN+rVV10": -3.83, "optB88-vdW": -3.29, "RPBE": -2.03}], "agreement": {"margin": 0.05, "all methods but RPBE": {"on_each_member's_sign": {"agree": 2, "disagree": 0}, "on_each_pair's_order": {"agree": 1, "disagree": 0}}, "all methods": {"on_each_member's_sign": {"agree": 2, "disagree": 0}, "on_each_pair's_order": {"agree": 1, "disagree": 0}}, "r²SCAN+rVV10 against rev-vdW-DF2": {"on_each_member's_sign": {"agree": 2, "disagree": 0}, "on_each_pair's_order": {"agree": 1, "disagree": 0}, "mean_difference": -0.31, "mean_absolute_difference_as_percent_of_the_mean_size": 10.1, "mean_absolute_difference_in_changes_between_members_as_percent_of_their_mean_size": 9.8}, "optB88-vdW against rev-vdW-DF2": {"on_each_member's_sign": {"agree": 2, "disagree": 0}, "on_each_pair's_order": {"agree": 1, "disagree": 0}, "mean_difference": 0.18, "mean_absolute_difference_as_percent_of_the_mean_size": 5.9, "mean_absolute_difference_in_changes_between_members_as_percent_of_their_mean_size": 2.4}, "RPBE against rev-vdW-DF2": {"on_each_member's_sign": {"agree": 2, "disagree": 0}, "on_each_pair's_order": {"agree": 1, "disagree": 0}, "mean_difference": 1.37, "mean_absolute_difference_as_percent_of_the_mean_size": 44.6, "mean_absolute_difference_in_changes_between_members_as_percent_of_their_mean_size": 19.5}}}, {"quantity": "the barrier, as the rise from the reactants to the highest of them, the top and the products, in eV", "methods_and_checks": ["Plane-wave PAW DFT. rev-vdW-DF2 made the structures and vibrations, from starts that learned potentials proposed, and r²SCAN+rVV10, optB88-vdW and RPBE are single points on those structures. optB88-vdW is close kin to rev-vdW-DF2, so their agreement shows little, and RPBE has no dispersion, so it binds large fragments too weakly. A star marks what is adsorbed. Each fragment is alone in its cell on a clean face, where a film that grows is crowded and rough. Energies are electronic, with no zero-point energy unless they say so. Against 15 barriers of small molecules on Ru, Rh, Ir and NiAl, derived from measurements (three are those of functionals that match molecular beams, one of them RPBE), the mean absolute error was 0.41 eV (46% of the mean size) in rev-vdW-DF2, 0.50 (55%) in r²SCAN+rVV10, 0.35 (39%) in optB88-vdW and 0.16 (18%) in RPBE. On average rev-vdW-DF2 put the 7 from the gas 0.56 eV (77%) too low, the 5 splittings on the surface 0.29 eV (31%) too low and the 3 recombinations 0.28 eV (22%) too high. In rev-vdW-DF2, 29 differences between them of over 0.2 eV (0.87 on average) were 58% off, and 86% had the right sign. So rev-vdW-DF2 missed our pass mark (0.2 eV and 25%, with differences under 50% off and 85% right in sign). RPBE met it. Trends between faces are barely tested. No measured case had a halogen, a precursor or a large ligand, or was on Mo or a silicide. In all 26 whole reactions that were checked against tabulated enthalpies (of metal halides, carbonyls and RuO₄), all four methods put the way from the gaseous precursor to the film too far uphill, by a mean 1.6 to 1.9 eV a molecule (47% to 57% of the mean size). Their spread doesn't show this error, and how it's shared among the steps is unknown."], "members": [{"member": "Ru(0001)", "note": "Ru(PhEt)(chd)* is taken as it lands from the gas, with no full bond from its Ru to the slab. A form with one may be much lower, and may be the one in which it lands on another face. Ru(cyclo[C(CHCH3)CHCHCHCHCH])(chd)* has a ring that lies on the slab, and holds its Ru by only one carbon, so it's well on the way to splitting.", "rev-vdW-DF2": 0.29, "r²SCAN+rVV10": 0.29, "optB88-vdW": 0.37, "RPBE": 0.45}, {"member": "Ru(10-11)", "note": "Ru(PhEt)(chd)* is taken as it lands from the gas, with no full bond from its Ru to the slab. A form with one may be much lower, and may be the one in which it lands on another face. Ru(cyclo[C(CHCH3)CHCHCHCHCH])(chd)* has a ring that lies on the slab, and holds its Ru by only one carbon, so it's well on the way to splitting.", "rev-vdW-DF2": 0.44, "r²SCAN+rVV10": 0.34, "optB88-vdW": 0.6, "RPBE": 0.86}], "agreement": {"margin": 0.05, "all methods but RPBE": {"on_each_member's_sign": {"agree": 2, "disagree": 0}, "on_each_pair's_order": {"agree": 0, "disagree": 0, "too_close_to_tell": 1}}, "all methods": {"on_each_member's_sign": {"agree": 2, "disagree": 0}, "on_each_pair's_order": {"agree": 0, "disagree": 0, "too_close_to_tell": 1}}, "r²SCAN+rVV10 against rev-vdW-DF2": {"on_each_member's_sign": {"agree": 2, "disagree": 0}, "on_each_pair's_order": {"agree": 0, "disagree": 0, "too_close_to_tell": 1}, "mean_difference": -0.05, "mean_absolute_difference_as_percent_of_the_mean_size": 13.7, "mean_absolute_difference_in_changes_between_members_as_percent_of_their_mean_size": 66.7}, "optB88-vdW against rev-vdW-DF2": {"on_each_member's_sign": {"agree": 2, "disagree": 0}, "on_each_pair's_order": {"agree": 1, "disagree": 0}, "mean_difference": 0.12, "mean_absolute_difference_as_percent_of_the_mean_size": 32.9, "mean_absolute_difference_in_changes_between_members_as_percent_of_their_mean_size": 53.3}, "RPBE against rev-vdW-DF2": {"on_each_member's_sign": {"agree": 2, "disagree": 0}, "on_each_pair's_order": {"agree": 1, "disagree": 0}, "mean_difference": 0.29, "mean_absolute_difference_as_percent_of_the_mean_size": 79.5, "mean_absolute_difference_in_changes_between_members_as_percent_of_their_mean_size": 173.3}}}]}